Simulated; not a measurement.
{"formula": "LiAgS", "space_group": "Cmme", "property": "Bader charges", "method": {"name": "r²SCAN, with Bader's analysis of the density", "program": "our DFT code", "known_error": "In our tests on over 100 crystals, our DFT code's and VASP's mean charges of an element differed by 0.01 e in the median, and by about 0.3 e at most, in perchlorates, where our DFT code's match a calculation with all the electrons."}, "notes": ["A Bader charge is not an oxidation state: in a salt it's usually smaller, and in an alloy it also counts how the atoms share the space.", "Our own script averages the atoms' charges, and gives any maximum of the density on a bond between two like atoms of a non-metal or metalloid to those atoms.", "The remaining notes are on the crystal's structure and ground state.", "r²SCAN puts Cu's and Ag's filled d levels too high, so such a compound's gap is typically 0.6 to 1.1 eV too narrow, and can close."], "values": {"mean_charges_e": {"Li": 0.89, "Ag": 0.3, "S": -1.19}, "mean_basin_volumes_Å3": {"Li": 3.6, "Ag": 22.8, "S": 30.7}}, "structure": {"cell": {"a": 5.965, "b": 6.319, "c": 6.062}, "sites": [["Li", "4a", 0.25, 0, 0], ["Ag", "4f", 0.25, 0.25, 0.5], ["S", "4g", 0, 0.25, 0.1905]], "relaxed_in": "r²SCAN", "starting_structure": "a calculated one from the Open Quantum Materials Database"}, "ground_state": {"method": "r²SCAN", "program": "our DFT code", "energy_above_hull_meV_per_atom": 0, "magnetic_order": "none"}, "run_times": {"this_property": ["Our DFT code, r²SCAN single point with Bader charges (6 atoms, 392 k-points): 12 s on 4 vCPUs (Intel Xeon)."]}}